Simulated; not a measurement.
{"formula": "Sc4Co", "space_group": "I4_1/amd", "property": "plasma frequency and Fermi velocity", "method": {"name": "r²SCAN", "program": "The DFT code and BoltzTraP2 26.3.1", "known_error": "In our tests on 28 metals, its plasma frequencies missed the measured ones by 13% in the median and were mostly too high, most of all in the magnets Fe and FeSn, at 1.7 and 2.6 times the measured."}, "notes": ["BoltzTraP2 interpolated the bands from 244 irreducible k-points. The sums over the Fermi surface are at 300 K, without spin–orbit coupling. The plasma frequency is Drude's, unscreened. All electrons are taken to have one mean free path λ, which isn't calculated. Correlations that make electrons heavier are left out.", "These are the figures of the magnetic order that is given, and can change much with that order.", "The remaining notes are on the crystal's structure and ground state.", "Another structure of this formula, one from Alexandria in space group I4/m, lies 44 meV per atom below the crystal.", "r²SCAN puts the magnetic metals Cr, Fe and Co too low in energy beside many of their compounds, so one that has been made can seem unstable, most of all where that element is among its competing phases."], "caution": "The crystal's structure or ground state is in some doubt; see the notes after the results.", "values": {"plasma_frequency_eV": 2.01, "rms_fermi_velocity_1e5_m_per_s": 1.82, "resistivity_times_mean_free_path_1e-16_ohm_m2": 23.9, "lowest_plasma_frequency_eV": 1.93, "highest_plasma_frequency_eV": 2.04, "resistivity_times_mean_free_path_along_best_axis_1e-16_ohm_m2": 23.3, "resistivity_times_mean_free_path_along_worst_axis_1e-16_ohm_m2": 25.1, "spin_polarisation_of_current_percent": 30}, "structure": {"origin_choice": 2, "cell": {"a": 7.677, "c": 7.505}, "sites": [["Sc", "16h", 0, 0.0497, 0.207], ["Co", "4a", 0, 0.75, 0.125]], "relaxed_in": "r²SCAN", "starting_structure": "a calculated one from the Alexandria database"}, "ground_state": {"method": "r²SCAN", "program": "dft", "energy_above_hull_meV_per_atom": 59, "magnetic_order": "ferromagnetic", "kind_of_order_is_decided_in_this_method": false}, "notes_on_the_results": {"notes": ["The plasma frequency is 2.04 eV in the ab plane and 1.93 along c, with a root mean square of 2.01.", "The resistivity times λ is 23.3 × 10⁻¹⁶ Ω m² in the ab plane and 25.1 along c, with a harmonic mean of 23.9.", "The mean plasma frequency is 1.62 eV for the majority spin and 1.19 eV for the minority spin, which add in squares. In these sums the two spins have 0.63 and 0.41 states per eV and atom, with root-mean-square velocities of 1.88 and 1.71 × 10⁵ m/s. With one relaxation time, the current's spin polarisation is 30%, in favour of the majority spin.", "The remaining notes are on the crystal's structure and ground state.", "The magnetic order is undecided, since a rougher run with opposed spins, which are slight within the atomic spheres, ended near or below parallel spins and wasn't followed up. DFT often gives a metal weak moments that the real one lacks, so this one's may not be real."]}, "run_times": {"this_property": ["r²SCAN single point with band energies, 5 runs (10 atoms, 8×8×8 k-mesh, spin-polarised): from 15 s (bands at 244 k-points) to 43 s (bands at 320 k-points) on 16 vCPUs, summing to 2.6 min.", "BoltzTraP2, band interpolation and Boltzmann transport, 3 runs (10 atoms, 16 bands): from 5 s (40 irreducible k-points) to 6 s (244 irreducible k-points) on 4 vCPUs (AMD EPYC), summing to 17 s.", "Together these used 43 vCPU-minutes."]}}